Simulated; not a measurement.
{"formula": "SrCoSn2", "space_group": "Cmcm", "property": "orbital make-up of the electronic states", "method": {"name": "r²SCAN, with Löwdin's projections of the states", "program": "our DFT code", "known_error": "In our tests on 61 crystals, our DFT code and VASP agreed within 0.05 eV on a centre and 1 point on a share nine times in ten, but another choice of orbitals often changes a share by 10 to 60% of itself, and typically moves a centre by 0.1 eV, or by 0.3 for an early metal's d and 0.7 for a metal's p."}, "notes": ["Our DFT code projects the states on free atoms' orbitals, made orthogonal by Löwdin's method, and our own script averages over energy, so counts and shares are approximate.", "A shell's centre is the mean energy of the middle 80% of its filled states, over all its element's atoms, and its marks are the means around their 10% and 90% points. Its count includes its share of the bonds, so a formally empty shell has one too.", "Energies are from the Fermi level, and states are counted down to −12 eV, or −17 for Sn 5s and Sn 5p. A shell may have gaps between its marks, so its centre is a mean and needn't be a level. Weight in a distant band can pull a mark far out, and the centre too.", "Densities of states are of both spins, and are converged to about 5%, except beside narrow peaks and in dips. Those at the Fermi level are averaged over about 0.1 eV, so beside a steep edge they take in its tail.", "The rest of the states lies in shells that aren't named, such as most elements' outer s, or in no orbital, as between the atoms. Most metals' empty p shells aren't projected on, so their neighbours' counts and shares take in part of that weight.", "The empty d shell of Sr is projected on for the shares, and not for the counts.", "The d shell of Sr is wide enough to take in part of the neighbours' states, so its weight at the Fermi level can be too high.", "These states are calculated without spin–orbit coupling, which would split Sn 5p.", "The remaining notes are on the crystal's structure and ground state.", "r²SCAN puts the magnetic metals Cr, Fe and Co too low in energy beside many of their compounds, so one that has been made can seem unstable, most of all where that element is among its competing phases."], "caution": "The crystal's structure or ground state is in some doubt; see the notes after the results.", "structure": {"cell": {"a": 4.65, "b": 19.057, "c": 4.545}, "sites": [["Sr", "4c", 0, 0.1093, 0.25], ["Co", "4c", 0, 0.3198, 0.25], ["Sn", "4c", 0, 0.4547, 0.25], ["Sn", "4c", 0, 0.7503, 0.25]], "relaxed_in": "r²SCAN", "starting_structure": "a calculated one from the Alexandria database"}, "values": {"filled_shells": {"Co 3d": {"electrons_per_atom": 7.9, "centre_eV": -1.81, "lower_mark_eV": -3.2, "upper_mark_eV": -0.6}, "Sn 5s": {"electrons_per_atom": 1.5, "centre_eV": -7.37, "lower_mark_eV": -9.4, "upper_mark_eV": -3.3}, "Sn 5p": {"electrons_per_atom": 3.2, "centre_eV": -2.42, "lower_mark_eV": -5.9, "upper_mark_eV": -0.6}}, "states_at_the_fermi_level_per_eV_per_atom": 0.4, "mean_states_per_eV_per_atom_in_ranges_from_the_fermi_level": {"−1.5 to 0 eV": 0.96, "−0.3 to 0 eV": 0.54, "0 to 0.3 eV": 0.38, "0 to 1.5 eV": 0.44}, "shares_at_the_fermi_level_percent": {"Co 3d": 38, "Sn 5p": 37, "Sr 4d": 18, "Sn 5s": 3, "the rest": 5}, "states_at_the_fermi_level_per_eV_per_atom_of_its_element": {"Sr 4d": 0.28, "Co 3d": 0.62, "Sn 5s": 0.021, "Sn 5p": 0.3}}, "ground_state": {"method": "r²SCAN", "program": "our DFT code", "energy_above_hull_meV_per_atom": 120, "magnetic_order": "antiferromagnetic"}, "notes_on_the_results": {"notes": ["Within 1.5 eV of the Fermi level the density of states, per eV and atom and averaged over about 0.1 eV, is highest (1.28) at −0.95 eV. Within 1.5 eV of the Fermi level it is lowest (0.31) at +0.65 eV.", "The remaining notes are on the crystal's structure and ground state.", "Only some starts reach its moments, and DFT often gives such a metal moments that the real one lacks, so this one's may not be real."]}, "run_times": {"this_property": ["Our DFT code, r²SCAN single point with density of states, 2 runs (16 atoms, 144 k-points, 700-point k-mesh for the density of states, spin-polarised): 8.2 to 15 min each on 16 vCPUs.", "Of these, the runs added for the analysis of the shells (methods run: r²SCAN) used 2.2 vCPU-hours.", "Of these, the runs added for the analysis of the Fermi level (methods run: r²SCAN) used 3.9 vCPU-hours.", "A calculation may also rest on runs that weren't added for it."]}}